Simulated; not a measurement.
{"formula": "In2Ga4Sn", "space_group": "Cmmm", "property": "orbital make-up of the electronic states", "method": {"name": "r²SCAN, with Löwdin's projections of the states", "program": "our DFT code", "known_error": "In our tests on 61 crystals, our DFT code and VASP agreed within 0.05 eV on a centre and 1 point on a share nine times in ten, but another choice of orbitals often changes a share by 10 to 60% of itself, and typically moves a centre by 0.1 eV, or by 0.3 for an early metal's d and 0.7 for a metal's p."}, "notes": ["Our DFT code projects the states on free atoms' orbitals, made orthogonal by Löwdin's method, and our own script averages over energy, so counts and shares are approximate.", "A shell's centre is the mean energy of the middle 80% of its filled states, over all its element's atoms, and its marks are the means around their 10% and 90% points. Its count includes its share of the bonds, so a formally empty shell has one too.", "Energies are from the Fermi level, and states are counted down to −17 eV. A shell may have gaps between its marks, so its centre is a mean and needn't be a level. Weight in a distant band can pull a mark far out, and the centre too.", "Densities of states are of both spins, and are converged to about 5%, except beside narrow peaks and in dips. Those at the Fermi level are averaged over about 0.1 eV, so beside a steep edge they take in its tail.", "The rest of the states lies in shells that aren't named, such as most elements' outer s, or in no orbital, as between the atoms.", "These states are calculated without spin–orbit coupling, which would split In 5p and Sn 5p.", "The remaining notes are on the crystal's structure and ground state.", "r²SCAN puts grey tin, the reference for Sn, about 0.1 eV per atom too far below white tin, the metal (against the real difference in Mehl et al., arXiv:2010.07168). So a metal's formation energy can be about 0.1 eV too high for each Sn atom, as our fit to measured intermetallics also finds, with a wide scatter. That changes its energy above the hull only where elemental Sn is a competing phase."], "caution": "The crystal's structure or ground state is in some doubt; see the notes after the results.", "structure": {"cell": {"a": 3.844, "b": 25.647, "c": 3.122}, "sites": [["In", "4i", 0, 0.2014, 0], ["Ga", "4i", 0, 0.0754, 0], ["Ga", "4j", 0, 0.3707, 0.5], ["Sn", "2c", 0.5, 0, 0.5]], "relaxed_in": "r²SCAN", "starting_structure": "a calculated one from the Alexandria database"}, "values": {"filled_shells": {"In 5s": {"electrons_per_atom": 1.2, "centre_eV": -4.68, "lower_mark_eV": -8.5, "upper_mark_eV": -1.2}, "In 5p": {"electrons_per_atom": 1.7, "centre_eV": -3.62, "lower_mark_eV": -8.3, "upper_mark_eV": -0.6}, "Ga 4s": {"electrons_per_atom": 1.3, "centre_eV": -5.23, "lower_mark_eV": -9.7, "upper_mark_eV": -1.2}, "Ga 4p": {"electrons_per_atom": 1.8, "centre_eV": -4.15, "lower_mark_eV": -9.1, "upper_mark_eV": -0.6}, "Sn 5s": {"electrons_per_atom": 1.5, "centre_eV": -6.31, "lower_mark_eV": -10.3, "upper_mark_eV": -1.5}, "Sn 5p": {"electrons_per_atom": 2.2, "centre_eV": -3.66, "lower_mark_eV": -8.6, "upper_mark_eV": -0.7}}, "states_at_the_fermi_level_per_eV_per_atom": 0.41, "mean_states_per_eV_per_atom_in_ranges_from_the_fermi_level": {"−1.5 to 0 eV": 0.41, "−0.3 to 0 eV": 0.39, "0 to 0.3 eV": 0.39, "0 to 1.5 eV": 0.45}, "shares_at_the_fermi_level_percent": {"Ga 4p": 42, "In 5p": 21, "Ga 4s": 14, "Sn 5p": 10, "In 5s": 7, "Sn 5s": 3, "the rest": 2}, "states_at_the_fermi_level_per_eV_per_atom_of_its_element": {"In 5s": 0.1, "In 5p": 0.3, "Ga 4s": 0.1, "Ga 4p": 0.3, "Sn 5s": 0.085, "Sn 5p": 0.3}}, "ground_state": {"method": "r²SCAN", "program": "our DFT code", "energy_above_hull_meV_per_atom": 131, "magnetic_order": "none"}, "notes_on_the_results": {"notes": ["Within 1.5 eV of the Fermi level the density of states, per eV and atom and averaged over about 0.1 eV, is highest (0.48) at +1.25 eV. Within 1.5 eV of the Fermi level it is lowest (0.38) at +0.10 eV.", "The remaining notes are on the crystal's structure and ground state.", "The crystal's relaxation moved far from the starting structure."]}, "run_times": {"this_property": ["Our DFT code, r²SCAN single point with density of states (7 atoms, 891 k-points, 6,069-point k-mesh for the density of states): 37 s on 16 vCPUs (AMD EPYC)."]}}